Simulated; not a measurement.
{"formula": "ZnWO4", "space_group": "P2/c", "property": "the optical frequencies, with the atoms that move in each", "method": {"name": "lattice dynamics at Γ, starting from the crystal as relaxed in PBEsol", "program": "our DFT code", "run_in": "PBEsol", "as_run": ["Our DFT code calculated the vibrations at Γ by perturbation theory in PBEsol, for the relaxed crystal."], "in_general": "The harmonic frequencies at the zone centre of the primitive cell are calculated in the ground state's own method and magnetic order, for a metal or an insulator. They leave out the longitudinal shift, anharmonicity and the rest of the zone, so they can't show that a crystal is stable. Against 15 or more crystals' measurements, r²SCAN's and HSE06's highest frequency was typically 2 or 3% off, more if soft. Our DFT code gives the force constants, or VASP the forces on displaced atoms, from which our own scripts take them. The scripts impose the crystal's symmetry and the acoustic sum rule, and find the modes."}, "notes": ["Our DFT code calculated the vibrations at Γ by perturbation theory in PBEsol, for the relaxed crystal."], "structure": {"cell": {"a": 4.665, "b": 5.715, "c": 4.908, "beta": 90.59}, "sites": [["Zn", "2e", 0, 0.1779, 0.25], ["W", "2f", 0.5, 0.6814, 0.25], ["O", "4g", 0.2426, 0.1239, 0.597], ["O", "4g", 0.283, 0.3943, 0.0652]], "relaxed_in": "PBEsol", "starting_structure": "a measured one from the Crystallography Open Database"}, "values": {"lowest_optical_vibration_at_Γ_in_cm⁻¹": 87, "highest_vibration_at_Γ_without_the_longitudinal_shift_in_cm⁻¹": 880}, "notes_on_the_results": {"notes": ["Optical vibrations at Γ in cm⁻¹, each with the element that has the largest share of its kinetic energy: 87 (77% W), 119 (57% Zn), 139 (50% Zn), 140 (75% Zn), 155 (79% Zn), 165 (70% Zn), 173 (75% Zn), 186 (75% O), 192 (50% W), 236 (85% O), 256 (86% O), 269 (41% W), 270 (98% O), 271 (62% O), 305 (98% O), 311 (94% O), 329 (89% O), 331 (98% O), 351 (92% O), 393 (98% O), 420 (100% O), 448 (98% O), 499 (98% O), 502 (96% O), 533 (100% O), 538 (89% O), 646 (96% O), 651 (97% O), 695 (97% O), 742 (89% O), 771 (91% O), 840 (99% O), 880 (97% O). In a polar crystal these are the transverse frequencies.", "Each element's frequency in cm⁻¹, if one of its atoms moved in every primitive cell, all in step, with the other atoms held, as a root mean square over sites and directions: Zn 168, W 248 and O 504. The root mean square of all the frequencies at Γ, with the three acoustic ones as zero, is 429 cm⁻¹."]}, "run_times": {"this_calculation": ["Our DFT code, PBEsol DFPT Γ-point phonons with their ground state (12 atoms, 108 k-points): 58 s on 16 vCPUs (Intel Xeon)."]}}